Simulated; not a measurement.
{"series": "on α-cristobalite SiO₂(101) with 4.9 single silanols per nm²: first M(OEt)₄ binds at O–H and loses OEt as EtOH; and in this step the grafted group's OEt loses an alkene", "what_changes": "the central atom M", "about": "These values are gathered from the members' own records, and the series may have further members that aren't given here. A pair of members is compared in the methods that have both. The methods disagree on it if two put it in opposite orders, each by more than any stated margin, and it's otherwise too close to tell if one is within that margin. Signs are counted likewise. A percentage is null where the mean size is within the margin. Agreement between methods doesn't show that they're right.", "quantities": [{"quantity": "the barrier from the lowest earlier minimum on the surface to the saddle, in eV", "methods_and_checks": [{"for": ["Hf"], "about": "Plane-wave PAW DFT on slabs in the DFT code, with no zero-point terms. A learned potential proposed the structures, r²SCAN+rVV10 converged them, and any other method is a single point on those. This sort of step hasn't been checked against measurements. Where 17 of our saddles' energies from the gas were set against experiments, mostly for small molecules on silicon and metals, r²SCAN+rVV10 was off by 0.38 eV on average (70% of their mean size), and too low in 16. On the same structures the error was 0.30 eV (55%) in rev-vdW-DF2, 0.28 eV (51%) in RPBE. RPBE has no dispersion term, so can put a state that dispersion binds, as it does a large adsorbed molecule, far too high. The methods' agreement is therefore also counted without it."}, {"for": ["Si"], "about": "Plane-wave PAW DFT on slabs in the DFT code, with no zero-point terms. A learned potential proposed the structures, r²SCAN+rVV10 converged them, and any other method is a single point on those. This sort of step hasn't been checked against measurements. Where 17 of our saddles' energies from the gas were set against experiments, mostly for small molecules on silicon and metals, r²SCAN+rVV10 was off by 0.38 eV on average (70% of their mean size), and too low in 16. On the same structures the error was 0.30 eV (55%) in rev-vdW-DF2, 0.28 eV (51%) in RPBE. RPBE has no dispersion term, so can put a state that dispersion binds, as it does a large adsorbed molecule, far too high. The methods' agreement is therefore also counted without it. A value “on a cluster” is a hybrid's on the slab, corrected to the named method on a cluster that is cut from it, and so isn't independent of that hybrid's."}], "members": [{"member": "Hf", "note": "Its own record lists a doubt.", "r²SCAN+rVV10": 2.2, "HSE06-D3(BJ)": 2.37, "rev-vdW-DF2": 2.05, "RPBE": 2.04, "ωB97M-V": 2.49}, {"member": "Si", "r²SCAN+rVV10": 2.09, "CCSD(T) on a cluster": 2.47, "HSE06-D3(BJ)": 2.28, "rev-vdW-DF2": 1.96, "RPBE": 2.02, "ωB97M-V": 2.42}], "agreement": {"margin": 0.03, "all methods but RPBE and CCSD(T) on a cluster": {"on_each_member's_sign": {"agree": 2, "disagree": 0}, "on_each_pair's_order": {"agree": 1, "disagree": 0}}, "all methods": {"on_each_member's_sign": {"agree": 2, "disagree": 0}, "on_each_pair's_order": {"agree": 0, "disagree": 0, "too_close_to_tell": 1}}, "HSE06-D3(BJ) against r²SCAN+rVV10": {"on_each_member's_sign": {"agree": 2, "disagree": 0}, "on_each_pair's_order": {"agree": 1, "disagree": 0}, "mean_difference": 0.18, "mean_absolute_difference_as_percent_of_the_mean_size": 8.4, "mean_absolute_difference_in_changes_between_members_as_percent_of_their_mean_size": 18.2}, "rev-vdW-DF2 against r²SCAN+rVV10": {"on_each_member's_sign": {"agree": 2, "disagree": 0}, "on_each_pair's_order": {"agree": 1, "disagree": 0}, "mean_difference": -0.14, "mean_absolute_difference_as_percent_of_the_mean_size": 6.5, "mean_absolute_difference_in_changes_between_members_as_percent_of_their_mean_size": 18.2}, "ωB97M-V against r²SCAN+rVV10": {"on_each_member's_sign": {"agree": 2, "disagree": 0}, "on_each_pair's_order": {"agree": 1, "disagree": 0}, "mean_difference": 0.31, "mean_absolute_difference_as_percent_of_the_mean_size": 14.5, "mean_absolute_difference_in_changes_between_members_as_percent_of_their_mean_size": 36.4}, "RPBE against r²SCAN+rVV10": {"on_each_member's_sign": {"agree": 2, "disagree": 0}, "on_each_pair's_order": {"agree": 0, "disagree": 0, "too_close_to_tell": 1}, "mean_difference": -0.115, "mean_absolute_difference_as_percent_of_the_mean_size": 5.4, "mean_absolute_difference_in_changes_between_members_as_percent_of_their_mean_size": 81.8}}}, {"quantity": "the largest rise on the whole way from the reactants to the products, any desorption included, in eV", "methods_and_checks": [{"for": ["Hf"], "about": "Plane-wave PAW DFT on slabs in the DFT code, with no zero-point terms. A learned potential proposed the structures, r²SCAN+rVV10 converged them, and any other method is a single point on those. This sort of step hasn't been checked against measurements. Where 17 of our saddles' energies from the gas were set against experiments, mostly for small molecules on silicon and metals, r²SCAN+rVV10 was off by 0.38 eV on average (70% of their mean size), and too low in 16. On the same structures the error was 0.30 eV (55%) in rev-vdW-DF2, 0.28 eV (51%) in RPBE. RPBE has no dispersion term, so can put a state that dispersion binds, as it does a large adsorbed molecule, far too high. The methods' agreement is therefore also counted without it."}, {"for": ["Si"], "about": "Plane-wave PAW DFT on slabs in the DFT code, with no zero-point terms. A learned potential proposed the structures, r²SCAN+rVV10 converged them, and any other method is a single point on those. This sort of step hasn't been checked against measurements. Where 17 of our saddles' energies from the gas were set against experiments, mostly for small molecules on silicon and metals, r²SCAN+rVV10 was off by 0.38 eV on average (70% of their mean size), and too low in 16. On the same structures the error was 0.30 eV (55%) in rev-vdW-DF2, 0.28 eV (51%) in RPBE. RPBE has no dispersion term, so can put a state that dispersion binds, as it does a large adsorbed molecule, far too high. The methods' agreement is therefore also counted without it. A value “on a cluster” is a hybrid's on the slab, corrected to the named method on a cluster that is cut from it, and so isn't independent of that hybrid's."}], "members": [{"member": "Hf", "note": "Its own record lists a doubt.", "r²SCAN+rVV10": 2.2, "HSE06-D3(BJ)": 2.37, "rev-vdW-DF2": 2.05, "RPBE": 2.04, "ωB97M-V": 2.49}, {"member": "Si", "r²SCAN+rVV10": 2.09, "CCSD(T) on a cluster": 2.47, "HSE06-D3(BJ)": 2.28, "rev-vdW-DF2": 1.96, "RPBE": 2.02, "ωB97M-V": 2.42}], "agreement": {"margin": 0.03, "all methods but RPBE and CCSD(T) on a cluster": {"on_each_member's_sign": {"agree": 2, "disagree": 0}, "on_each_pair's_order": {"agree": 1, "disagree": 0}}, "all methods": {"on_each_member's_sign": {"agree": 2, "disagree": 0}, "on_each_pair's_order": {"agree": 0, "disagree": 0, "too_close_to_tell": 1}}, "HSE06-D3(BJ) against r²SCAN+rVV10": {"on_each_member's_sign": {"agree": 2, "disagree": 0}, "on_each_pair's_order": {"agree": 1, "disagree": 0}, "mean_difference": 0.18, "mean_absolute_difference_as_percent_of_the_mean_size": 8.4, "mean_absolute_difference_in_changes_between_members_as_percent_of_their_mean_size": 18.2}, "rev-vdW-DF2 against r²SCAN+rVV10": {"on_each_member's_sign": {"agree": 2, "disagree": 0}, "on_each_pair's_order": {"agree": 1, "disagree": 0}, "mean_difference": -0.14, "mean_absolute_difference_as_percent_of_the_mean_size": 6.5, "mean_absolute_difference_in_changes_between_members_as_percent_of_their_mean_size": 18.2}, "ωB97M-V against r²SCAN+rVV10": {"on_each_member's_sign": {"agree": 2, "disagree": 0}, "on_each_pair's_order": {"agree": 1, "disagree": 0}, "mean_difference": 0.31, "mean_absolute_difference_as_percent_of_the_mean_size": 14.5, "mean_absolute_difference_in_changes_between_members_as_percent_of_their_mean_size": 36.4}, "RPBE against r²SCAN+rVV10": {"on_each_member's_sign": {"agree": 2, "disagree": 0}, "on_each_pair's_order": {"agree": 0, "disagree": 0, "too_close_to_tell": 1}, "mean_difference": -0.115, "mean_absolute_difference_as_percent_of_the_mean_size": 5.4, "mean_absolute_difference_in_changes_between_members_as_percent_of_their_mean_size": 81.8}}}, {"quantity": "the reaction energy, in eV", "methods_and_checks": [{"for": ["Hf"], "about": "Plane-wave PAW DFT on slabs in the DFT code, with no zero-point terms. A learned potential proposed the structures, r²SCAN+rVV10 converged them, and any other method is a single point on those. This sort of step hasn't been checked against measurements. Where 17 of our saddles' energies from the gas were set against experiments, mostly for small molecules on silicon and metals, r²SCAN+rVV10 was off by 0.38 eV on average (70% of their mean size), and too low in 16. On the same structures the error was 0.30 eV (55%) in rev-vdW-DF2, 0.28 eV (51%) in RPBE. RPBE has no dispersion term, so can put a state that dispersion binds, as it does a large adsorbed molecule, far too high. The methods' agreement is therefore also counted without it."}, {"for": ["Si"], "about": "Plane-wave PAW DFT on slabs in the DFT code, with no zero-point terms. A learned potential proposed the structures, r²SCAN+rVV10 converged them, and any other method is a single point on those. This sort of step hasn't been checked against measurements. Where 17 of our saddles' energies from the gas were set against experiments, mostly for small molecules on silicon and metals, r²SCAN+rVV10 was off by 0.38 eV on average (70% of their mean size), and too low in 16. On the same structures the error was 0.30 eV (55%) in rev-vdW-DF2, 0.28 eV (51%) in RPBE. RPBE has no dispersion term, so can put a state that dispersion binds, as it does a large adsorbed molecule, far too high. The methods' agreement is therefore also counted without it. A value “on a cluster” is a hybrid's on the slab, corrected to the named method on a cluster that is cut from it, and so isn't independent of that hybrid's."}], "members": [{"member": "Hf", "note": "Its own record lists a doubt.", "r²SCAN+rVV10": 0.87, "HSE06-D3(BJ)": 0.91, "rev-vdW-DF2": 0.8, "RPBE": 0.3, "ωB97M-V": 0.8}, {"member": "Si", "r²SCAN+rVV10": 0.88, "HSE06-D3(BJ)": 0.92, "rev-vdW-DF2": 0.82, "RPBE": 0.33, "ωB97M-V": 0.83}], "agreement": {"margin": 0.03, "all methods but RPBE": {"on_each_member's_sign": {"agree": 2, "disagree": 0}, "on_each_pair's_order": {"agree": 0, "disagree": 0, "too_close_to_tell": 1}}, "all methods": {"on_each_member's_sign": {"agree": 2, "disagree": 0}, "on_each_pair's_order": {"agree": 0, "disagree": 0, "too_close_to_tell": 1}}, "HSE06-D3(BJ) against r²SCAN+rVV10": {"on_each_member's_sign": {"agree": 2, "disagree": 0}, "on_each_pair's_order": {"agree": 0, "disagree": 0, "too_close_to_tell": 1}, "mean_difference": 0.04, "mean_absolute_difference_as_percent_of_the_mean_size": 4.6, "mean_absolute_difference_in_changes_between_members_as_percent_of_their_mean_size": null}, "rev-vdW-DF2 against r²SCAN+rVV10": {"on_each_member's_sign": {"agree": 2, "disagree": 0}, "on_each_pair's_order": {"agree": 0, "disagree": 0, "too_close_to_tell": 1}, "mean_difference": -0.065, "mean_absolute_difference_as_percent_of_the_mean_size": 7.4, "mean_absolute_difference_in_changes_between_members_as_percent_of_their_mean_size": null}, "ωB97M-V against r²SCAN+rVV10": {"on_each_member's_sign": {"agree": 2, "disagree": 0}, "on_each_pair's_order": {"agree": 0, "disagree": 0, "too_close_to_tell": 1}, "mean_difference": -0.06, "mean_absolute_difference_as_percent_of_the_mean_size": 6.9, "mean_absolute_difference_in_changes_between_members_as_percent_of_their_mean_size": null}, "RPBE against r²SCAN+rVV10": {"on_each_member's_sign": {"agree": 2, "disagree": 0}, "on_each_pair's_order": {"agree": 0, "disagree": 0, "too_close_to_tell": 1}, "mean_difference": -0.56, "mean_absolute_difference_as_percent_of_the_mean_size": 64.0, "mean_absolute_difference_in_changes_between_members_as_percent_of_their_mean_size": null}}}]}